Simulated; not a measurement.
{"formula": "BaCuScTeSe2", "space_group": "Cmcm", "property": "Seebeck coefficient against doping and temperature", "of": {"carriers": "electrons"}, "method": {"name": "Boltzmann equation at a constant relaxation time, on HSE06's bands with spin–orbit coupling, as our own script fitted them to its levels and r²SCAN's", "program": "The DFT code and BoltzTraP2 26.3.1", "known_error": "In our tests on 16 doped crystals with gaps under 1 eV in r²SCAN, it missed 66 measured coefficients by 20 μV/K in the median, and nine in ten by under 70. Our checks add no k-points between the lines that a note describes, so a value can occasionally be off by several times what they show, above all where many bands cross near an edge, as in a supercell."}, "notes": ["Each mass is that of one parabolic band with as many electrons and the same conductivity or Seebeck coefficient. Those are of the electrons alone, and count the undoped crystal's own among them.", "The values without an axis are for grains of all orientations side by side.", "While one sign of carrier conducts, the coefficient depends on how the relaxation time changes with energy, and not on its length. The second set of values has scattering in proportion to the density of states, which in doped crystals missed measurements by more, nearly always falling short, and sometimes had the wrong sign.", "The highest power factor is sought among the dopings of 10¹⁷ to 10²¹ per cm³ that give the coefficient the carriers' own sign, and leave the Fermi level within 0.5 eV of the gap.", "Doping only moves the Fermi level in the static crystal's bands, which is crude at 10²¹ per cm³. Phonon drag and polarons are left out, and whether the crystal can be so doped or so heated isn't calculated.", "The remaining notes are on the crystal's structure and ground state.", "r²SCAN+rVV10 puts Cu's and Ag's filled d levels too high, so such a compound's gap is typically 0.6 to 1.1 eV too narrow, and can close."], "caution": "Some of these results are doubtful; see the notes after them.", "values": {"net_doping_per_cm3": [1e+18, 1e+19, 1e+20, 1e+21], "seebeck_coefficient_microvolt_per_K": {"300 K": [-452, -258, -96, -26], "600 K": [-543, -347, -163, -51], "900 K": [-540, -401, -212, -76]}, "seebeck_coefficient_with_scattering_by_density_of_states_microvolt_per_K": {"300 K": [-408, -216, -64, -10], "600 K": [-493, -297, -117, -15], "900 K": [-464, -343, -156, -23]}, "seebeck_coefficient_by_axis_microvolt_per_K": {"a": {"300 K": [-452, -258, -96, -31], "600 K": [-546, -349, -167, -60], "900 K": [-551, -408, -220, -86]}, "b": {"300 K": [-456, -262, -97, -1], "600 K": [-542, -344, -157, -11], "900 K": [-567, -387, -193, -26]}, "c": {"300 K": [-450, -256, -93, -21], "600 K": [-537, -341, -156, -41], "900 K": [-480, -391, -202, -69]}}, "conductivity_over_relaxation_time_1e18_per_ohm_m_s": {"300 K": [0.045, 0.45, 4.4, 33], "600 K": [0.044, 0.43, 4.2, 32], "900 K": [0.044, 0.41, 4.0, 31]}, "conductivity_over_relaxation_time_by_axis_1e18_per_ohm_m_s": {"a": {"300 K": [0.086, 0.85, 8.2, 71], "600 K": [0.083, 0.82, 8.0, 71], "900 K": [0.085, 0.79, 7.8, 69]}, "b": {"300 K": [0.023, 0.23, 2.3, 11], "600 K": [0.023, 0.23, 2.2, 11], "900 K": [0.022, 0.21, 2.0, 10]}, "c": {"300 K": [0.027, 0.27, 2.5, 16], "600 K": [0.025, 0.25, 2.4, 15], "900 K": [0.025, 0.23, 2.2, 15]}}, "undoped_seebeck_coefficient_microvolt_per_K": {"600 K": 176, "900 K": 96}, "undoped_seebeck_coefficient_with_scattering_by_density_of_states_microvolt_per_K": {"600 K": 359, "900 K": 203}, "undoped_seebeck_coefficient_by_axis_microvolt_per_K": {"a": {"600 K": 142, "900 K": 59}, "b": {"600 K": -389, "900 K": -350}, "c": {"600 K": 447, "900 K": 327}}, "undoped_conductivity_over_relaxation_time_1e18_per_ohm_m_s": {"600 K": 0.00047, "900 K": 0.017}, "undoped_conductivity_over_relaxation_time_by_axis_1e18_per_ohm_m_s": {"a": {"600 K": 0.00086, "900 K": 0.032}, "b": {"600 K": 0.00015, "900 K": 0.0051}, "c": {"600 K": 0.00041, "900 K": 0.015}}, "undoped_carriers_of_each_sign_per_cm3": {"600 K": 4300000000000000.0, "900 K": 1.8e+17}, "fermi_level_above_the_conduction_band_bottom_eV": {"300 K": [-0.07, -0.01, 0.1, 0.41], "600 K": [-0.2, -0.08, 0.08, 0.4], "900 K": [-0.35, -0.17, 0.04, 0.39]}, "conductivity_mass_in_electron_masses": {"300 K": [0.62, 0.62, 0.64, 0.86], "600 K": [0.65, 0.65, 0.67, 0.88], "900 K": [0.69, 0.69, 0.71, 0.91]}, "seebeck_mass_in_electron_masses": {"300 K": [0.73, 0.73, 0.74, 0.87], "600 K": [0.74, 0.74, 0.75, 0.87], "900 K": [0.76, 0.76, 0.77, 0.88]}, "highest_power_factor_over_relaxation_time_1e10_W_per_m_K2_s": {"300 K": 4.2, "600 K": 11, "900 K": 21}, "doping_at_that_power_factor_per_cm3": {"300 K": 6e+19, "600 K": 1e+20, "900 K": 3e+20}, "seebeck_coefficient_at_that_power_factor_microvolt_per_K": {"300 K": -130, "600 K": -137, "900 K": -135}, "gap_of_these_bands_eV": 0.93}, "structure": {"cell": {"a": 4.112, "b": 14.274, "c": 10.663}, "sites": [["Ba", "4c", 0, 0.2315, 0.25], ["Cu", "4c", 0, 0.5319, 0.25], ["Sc", "4a", 0, 0, 0], ["Te", "4c", 0, 0.9221, 0.25], ["Se", "8f", 0, 0.3766, 0.5576]], "relaxed_in": "r²SCAN+rVV10", "starting_structure": "a calculated one from the Open Quantum Materials Database"}, "ground_state": {"method": "r²SCAN+rVV10", "program": "dft", "energy_above_hull_meV_per_atom": 40, "magnetic_order": "none"}, "notes_on_the_results": {"notes": ["The bands are r²SCAN's, corrected by a fit to HSE06's own levels at 36 k-points. Near the edges the fit misses a point that is left out of it by about 2 meV, on average.", "The bands have a gap of 0.93 eV, against a gap of 0.50 eV in r²SCAN with spin–orbit coupling. HSE06 was made self-consistent on a thin k-mesh, which can widen a narrow gap by about 0.05 eV.", "Within 0.3 eV of their bottom, the conduction bands have minima at the zone-boundary point k = (0, 1, 0) (one valley). Here k is in the reciprocal axes of the conventional cell. Valleys with a barrier of under 15 meV between them count as one. Where two bands cross, the interpolation can make the crossing look like a valley.", "The sums count the calculated bands' states within 1.2 eV of the band edges, with BoltzTraP2's limit on the Fermi function's argument (fd._FD_XMAX) set to 60. For the second set, our script finds the mean squared velocity at each energy in bins of 0.005 meV, on up to eight randomly shifted k-meshes.", "BoltzTraP2 interpolated the bands from 386 k-points that symmetry leaves distinct, and misses further points near the edges by about 1 meV. The crystal's lattice planes lie up to 10.7 Å apart, so each k-point near a band edge was put on a line of 12 across the zone, at right angles to those planes. As a check, the sums were repeated with lines of half as many, and with a Fourier series that is smoother from one line to the next, each time with other random shifts. That changes the given tables of Seebeck coefficients and conductivities by 3% or less, with a coefficient's size taken as at least 86 μV/K and at most 500.", "The undoped crystal's own electrons and holes change the coefficient by 10 μV/K or more up to 10¹⁸ per cm³ at 900 K, and the second set's often at heavier doping and lower temperature too. Those values hang on the gap, and on giving electrons and holes the same relaxation time.", "The undoped values hang on the gap, and the coefficient above all on the assumption that electrons and holes have the same relaxation time. At 600 K they hold only for a perfect crystal, since a real one's defects can outnumber so few carriers. At 300 K so few carriers cross the gap that they aren't given."]}, "run_times": {"this_property": ["r²SCAN single point, 2 runs (12 atoms): 13 s (48 k-points) and 22 s (144 k-points) on 4 vCPUs (AMD EPYC).", "r²SCAN single point with band energies (12 atoms, 96 k-points, bands at 99 k-points): 17 s on 16 vCPUs (AMD EPYC).", "r²SCAN single point with band energies (12 atoms, 96 k-points, bands at 8 k-points): 19 s on 4 vCPUs (AMD EPYC).", "r²SCAN+SOC single point with band energies, 6 runs (12 atoms, 81 k-points): from 24 s (bands at 51 k-points) to 73 s (bands at 79 k-points) on 16 vCPUs, summing to 4.5 min.", "Gaussian-process model of a hybrid's correction to the bands, 3 runs: 1 to 2 s each on 4 vCPUs (AMD EPYC), summing to 4 s.", "HSE06+SOC single point with band energies, 3 runs (12 atoms, 12 k-points, light settings): from 2.3 min (bands at 9 k-points) to 2.6 min (bands at 12 k-points) on 32 vCPUs (Intel Xeon), summing to 7.4 min.", "r²SCAN+SOC single point with band energies, 3 runs (12 atoms, 81 k-points, bands at 67 k-points): 58 s to 1.7 min each on 16 vCPUs (Intel Xeon), summing to 4.2 min.", "BoltzTraP2, band interpolation and Boltzmann transport, 3 runs (12 atoms, 7 bands): from 9 s to 12 s (both of those: 386 irreducible k-points) on 4 vCPUs (AMD EPYC), summing to 31 s.", "BoltzTraP2, band interpolation and search for valleys (12 atoms, 7 bands, 191 irreducible k-points): 4 s on 4 vCPUs (AMD EPYC).", "Together these used 6.4 vCPU-hours."]}}